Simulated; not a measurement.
{"formula": "La2CoSn2", "space_group": "C2/m", "property": "electric field gradients and quadrupole couplings", "method": {"name": "r²SCAN", "program": "dft", "known_error": "In our tests on 74 crystals, none a known magnet or with a U, 83 quadrupole couplings lay typically 10% from the measured ones, but small ones can be far off, and in four salts with nearly degenerate d orbitals Fe's Mössbauer splittings were mostly 1.6 to 3 times too large."}, "notes": ["The gradients are for atoms at rest. Vzz is the tensor's principal value of largest size. A coupling is the size of eQVzz/h, for the isotope's tabulated quadrupole moment Q (Stone, IAEA, INDC(NDS)-0833, 2021). A site's number counts its element's sites in the structure's order.", "Spin–orbit coupling is left out, which can move the gradients at and beside Sn. In our tests it moved some heavy elements' by next to nothing, and Bi's in Bi₂Se₃ by over half.", "The gradients are those of the magnetic state, whose order, uneven filling of the orbitals or slight distortion can give a site a gradient or an asymmetry that the structure's symmetry forbids. Where it makes a site's atoms differ, the largest is given. An NQR line leaves out the hyperfine field of that order, which would split it.", "The remaining notes are on the crystal's structure and ground state.", "r²SCAN puts the magnetic metals Cr, Fe and Co too low in energy beside many of their compounds, so one that has been made can seem unstable, most of all where that element is among its competing phases.", "r²SCAN can give a metal moments that are too large, or that the real one lacks, and can choose the wrong order."], "caution": "Some of these results are doubtful; see the notes after them.", "structure": {"cell": {"a": 11.621, "b": 4.671, "c": 11.555, "beta": 118.76}, "sites": [["La", "4i", -0.0226, 0, 0.158], ["La", "4i", 0.1946, 0, 0.6101], ["Co", "4i", 0.2626, 0, 0.1763], ["Sn", "4i", 0.349, 0, 0.9333], ["Sn", "4i", 0.4937, 0, 0.6239]], "relaxed_in": "r²SCAN", "starting_structure": "a calculated one from the Alexandria database"}, "values": {"sites": {"La1": {"Vzz_1e21_V_per_m2": 2.06, "asymmetry": 0.79, "isotope": "139La", "quadrupole_coupling_size_MHz": 10.3, "highest_NQR_line_MHz": 2.05}, "La2": {"Vzz_1e21_V_per_m2": 1.49, "asymmetry": 0.3, "isotope": "139La", "quadrupole_coupling_size_MHz": 7.43, "highest_NQR_line_MHz": 1.58}, "Co": {"Vzz_1e21_V_per_m2": 3.46, "asymmetry": 0.43, "Vzz_axis": "at 77° to its shortest bond (to Sn)", "isotope": "59Co", "quadrupole_coupling_size_MHz": 35.1, "highest_NQR_line_MHz": 7.39}, "Sn1": {"Vzz_1e21_V_per_m2": 19.6, "asymmetry": 0.34}, "Sn2": {"Vzz_1e21_V_per_m2": 17.6, "asymmetry": 0.05}}}, "ground_state": {"method": "r²SCAN", "program": "dft", "energy_above_hull_meV_per_atom": 123, "magnetic_order": "antiferromagnetic"}, "notes_on_the_results": {"notes": ["By Löwdin's projections, Co's d orbitals hold 7.74 electrons, and dxy + dx²−y² − (dxz + dyz)/2 − dz² is −0.05, with z along the axis of Vzz. These counts move charge from anions to cations, so they compare only between sites with like neighbours, and to about 0.03 electron. A positive imbalance makes Vzz more positive, but uneven p orbitals, which aren't counted, often outweigh it.", "At La1, La2, Sn1 and Sn2, a coarser mesh of k-points may change the gradient by up to a quarter, or by 0.04 × 10²¹ V/m² where it is small."]}, "run_times": {"this_property": ["r²SCAN single point with electric field gradients, 2 runs (20 atoms, spin-polarised): 5.7 min (192 k-points) and 6.5 min (405 k-points) on 16 vCPUs (Intel Xeon).", "r²SCAN single point (20 atoms, 242 k-points, spin-polarised): 6.4 min on 16 vCPUs (Intel Xeon).", "Together these used 5.0 vCPU-hours."]}}